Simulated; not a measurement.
{"formula": "Cd7ZnTe8", "space_group": "F-43m", "property": "point defect", "of": {"defect": "Te vacancy", "site": ["Te", "16e", 0.3804, 0.3804, 0.3804]}, "method": {"name": "HSE06 supercell at one k-point, with the atoms held where r²SCAN+rVV10 left them after a search in PBEsol, and corrected for its size", "program": "VASP 6.6.1, with our DFT code for the band gap and the permittivities, and pydefect 0.10.1 for the correction", "known_error": "Seven anion vacancies' levels were 0.5 eV from measured ones on average."}, "notes": ["The remaining notes are on the crystal's structure and ground state.", "Without spin–orbit coupling, a narrow gap in r²SCAN+rVV10 of a compound of Sb, Te, Hg or Tl can be too wide as well as too narrow.", "With spin–orbit coupling a gap in r²SCAN+rVV10 is usually too narrow, so it needn't be nearer the real one than the gap without."], "caution": "Some of these results are doubtful; see the notes after them.", "structure": {"cell": {"a": 12.924}, "sites": [["Cd", "4a", 0, 0, 0], ["Cd", "24g", 0.0015, 0.25, 0.25], ["Zn", "4b", 0.5, 0.5, 0.5], ["Te", "16e", 0.3804, 0.3804, 0.3804], ["Te", "16e", 0.8749, 0.8749, 0.8749]], "relaxed_in": "r²SCAN+rVV10", "starting_structure": "an ordered model of a disordered alloy, made by putting other elements into a structure from the Materials Project or the Crystallography Open Database and relaxing it with the learned potential PET-OMat"}, "values": {"host_band_gap_eV": 1.61, "stable_charges": [2, 0], "further_charges_may_be_stable": true, "transition_levels": [{"charges": "+2/0", "above_valence_band_eV": 0.95, "below_conduction_band_eV": 0.66}]}, "ground_state": {"method": "r²SCAN+rVV10", "program": "our DFT code", "energy_above_hull_meV_per_atom": 7, "magnetic_order": "none"}, "notes_on_the_results": {"notes": ["Charges from +2 to 0 were calculated, in a supercell of 64 atoms whose images lie 12.9 Å apart. There, at one mean-value k-point, away from Γ, VASP relaxed eight defect structures with PBEsol, and then, with r²SCAN+rVV10, the best at each charge that the defect held. A relaxation stops, often at its first step in the second functional, once it is predicted to gain under 4 meV more in the first or 8 meV in the second, and that gain is counted. One that runs out of steps may have up to 50 meV left. The size correction (after Kumagai and Oba) uses a static permittivity of 10.5. Of two sites it is on the one that is lowest at a charge of +2, by 0.01 eV in PBEsol. Its other charges were started only there, and on another site its levels may differ.", "VASP then ran HSE06 on three of the defect's structures and on the perfect cell, with the atoms held. Those are the states that were stable in r²SCAN or might become so, and the hybrid hasn't tested any other charge. The valence-band top is the perfect cell's highest level, moved by r²SCAN's step from its k-point to the true top, and the gap of 1.6 eV is HSE06's by our DFT code. These values leave out spin–orbit coupling, which narrows the ground state's gap by 0.26 eV.", "As the Fermi level rises through the gap, the defect's charge seems to go from +2 to 0. (+2/0) lies 0.95 eV above the valence-band top and 0.66 eV below the conduction-band bottom. It takes more than one electron at once (negative U), and there the charge +1 lies 0.55 eV higher. No negative state was found to be stable in the gap.", "Counting from the valence-band top, the study from r²SCAN+rVV10's energies, in the same gap, has (+2/0) at 0.73 eV.", "At a charge of +2, its nearest Zn (at first 2.68 Å away) moves about 0.75 Å outwards, and its 3 nearest Cd (at first 2.83 Å away) move about 0.75 Å outwards. At a charge of 0, its nearest Zn (at first 2.68 Å away) moves about 0.7 Å outwards, and its 3 nearest Cd (at first 2.83 Å away) move by up to 0.5 Å outwards and 0.8 Å inwards.", "No run was made at a negative charge, since the search stops where PBEsol shows no level of the defect's own for more electrons, so such a state isn't ruled out.", "The study in r²SCAN has these doubts, which the hybrid hasn't tested. A separate search, for the crystal's doping limits, found this defect lower, with a formation energy at the valence-band top of 3.11 eV at a charge of −1 and 4.65 eV at −2, though perhaps on another site. So a stable charge or a level may be missing or wrong here.", "The remaining notes are on the crystal's structure and ground state.", "The ground state's band edges weren't searched for again with spin–orbit coupling, so its gap with that may be too wide."]}, "run_times": {"this_property": ["Our DFT code, r²SCAN single point, 2 runs (16 atoms): 9 s (16 k-points) and 15 s (4×4×4 k-mesh) on 4 vCPUs (AMD EPYC).", "Our DFT code, r²SCAN single point with band energies, 3 runs (16 atoms): from 8 s (16 k-points, bands at 2 k-points) to 26 s (16 k-points, bands at 22 k-points) on 4 vCPUs (AMD EPYC), summing to 53 s.", "Our DFT code, HSE06 single point (16 atoms, 3×3×3 k-mesh): 67 s on 16 vCPUs (AMD EPYC).", "Our DFT code, r²SCAN DFPT Γ-point phonons, permittivity and Born charges with their ground state (16 atoms, 4×4×4 k-mesh, 4×4×4 k-mesh for the density and further k-points of its own for the field's response): 3.0 min on 16 vCPUs (AMD EPYC).", "pydefect, finite-size charge corrections, 9 runs: 2 to 3 s each on 4 vCPUs, summing to 23 s.", "Its runs, timed or not, include those on the perfect crystal, and the semilocal search for the defect's structures."]}}